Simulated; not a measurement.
{"formula": "MgGeO3", "space_group": "P2_1/m", "property": "Seebeck coefficient against doping and temperature", "of": {"carriers": "holes"}, "method": {"name": "Boltzmann equation at a constant relaxation time, on r²SCAN's bands with spin–orbit coupling and without rVV10", "program": "The DFT code and BoltzTraP2 26.3.1", "known_error": "In our only tests with gaps over 1 eV in r²SCAN, on three oxides and TiCoSb, whose gaps reach 2.2 eV, it fell short of all 14 measured coefficients, typically by a third."}, "notes": ["BoltzTraP2 interpolated the bands from 284 k-points that symmetry leaves distinct, and misses further points near the edges by about 1 meV.", "Each mass is that of one parabolic band with as many holes and the same conductivity or Seebeck coefficient.", "The values without an axis are for grains of all orientations side by side. In so low a symmetry the axes are the conductivity's principal ones, which are found anew at each doping and temperature.", "While one sign of carrier conducts, the coefficient depends on how the relaxation time changes with energy, and not on its length. The second set of values has scattering in proportion to the density of states, which in doped crystals missed measurements by more, nearly always falling short, and sometimes had the wrong sign.", "Doping only moves the Fermi level in the static crystal's bands, which is crude at 10²¹ per cm³. Phonon drag and polarons are left out, and whether the crystal can be so doped or so heated isn't calculated.", "The remaining notes are on the crystal's structure and ground state.", "The gap in r²SCAN+rVV10 is typically 20 to 30% too narrow, by our tests."], "caution": "Some of these results are doubtful; see the notes after them.", "values": {"net_doping_per_cm3": [1e+18, 1e+19, 1e+20, 1e+21], "seebeck_coefficient_microvolt_per_K": {"300 K": [771, 573, 376, 192], "600 K": [850, 652, 454, 258], "900 K": [886, 688, 490, 292]}, "seebeck_coefficient_with_scattering_by_density_of_states_microvolt_per_K": {"300 K": [693, 495, 299, 122], "600 K": [800, 602, 404, 214], "900 K": [857, 659, 461, 266]}, "seebeck_coefficient_by_axis_microvolt_per_K": {"best conducting": {"300 K": [761, 563, 366, 182], "600 K": [845, 647, 449, 253], "900 K": [880, 682, 484, 286]}, "second": {"300 K": [808, 609, 412, 225], "600 K": [856, 658, 459, 259], "900 K": [870, 672, 474, 273]}, "third": {"300 K": [764, 566, 370, 187], "600 K": [859, 661, 463, 269], "900 K": [926, 728, 530, 335]}}, "conductivity_over_relaxation_time_1e18_per_ohm_m_s": {"300 K": [0.0067, 0.067, 0.67, 6.2], "600 K": [0.005, 0.05, 0.5, 4.8], "900 K": [0.004, 0.04, 0.4, 3.9]}, "conductivity_over_relaxation_time_by_axis_1e18_per_ohm_m_s": {"best conducting": {"300 K": [0.013, 0.13, 1.2, 11], "600 K": [0.0088, 0.088, 0.88, 8.3], "900 K": [0.0069, 0.069, 0.69, 6.7]}, "second": {"300 K": [0.0041, 0.041, 0.41, 4.3], "600 K": [0.0037, 0.037, 0.37, 3.6], "900 K": [0.0029, 0.029, 0.29, 2.8]}, "third": {"300 K": [0.0035, 0.034, 0.34, 3.1], "600 K": [0.0026, 0.026, 0.25, 2.4], "900 K": [0.0023, 0.023, 0.23, 2.3]}}, "fermi_level_below_the_valence_band_top_eV": {"300 K": [-0.17, -0.11, -0.05, 0.02], "600 K": [-0.4, -0.28, -0.16, -0.03], "900 K": [-0.64, -0.47, -0.29, -0.1]}, "conductivity_mass_in_electron_masses": {"300 K": [4.2, 4.2, 4.2, 4.5], "600 K": [5.6, 5.6, 5.6, 5.9], "900 K": [7.0, 7.0, 7.0, 7.2]}, "seebeck_mass_in_electron_masses": {"300 K": [8.6, 8.6, 8.6, 9.0], "600 K": [7.9, 7.9, 7.9, 7.8], "900 K": [7.0, 7.0, 7.0, 6.9]}, "highest_power_factor_over_relaxation_time_1e10_W_per_m_K2_s": {"300 K": 23, "600 K": 32, "900 K": 33}, "doping_at_that_power_factor_per_cm3": {"300 K": 1e+21, "600 K": 1e+21, "900 K": 1e+21}, "seebeck_coefficient_at_that_power_factor_microvolt_per_K": {"300 K": 192, "600 K": 258, "900 K": 292}, "gap_of_these_bands_eV": 3.91}, "structure": {"cell": {"a": 5.544, "b": 2.977, "c": 7.28, "beta": 99.1}, "sites": [["Mg", "2e", 0.1882, 0.25, 0.1385], ["Ge", "2e", 0.2827, 0.25, 0.6997], ["O", "2e", 0.0713, 0.25, 0.8556], ["O", "2e", 0.5788, 0.25, 0.8145], ["O", "2e", 0.7678, 0.25, 0.4361]], "relaxed_in": "r²SCAN+rVV10", "starting_structure": "a calculated one from the Alexandria database"}, "ground_state": {"method": "r²SCAN+rVV10", "program": "dft", "energy_above_hull_meV_per_atom": 68, "magnetic_order": "none"}, "notes_on_the_results": {"notes": ["The bands have a gap of 3.91 eV, against a gap of 3.91 eV without spin–orbit coupling.", "Within 0.3 eV of their top, the valence bands have maxima at a point near k = (0, 0.38, 0.5) (2 valleys), at the zone-boundary point k = (0, 0.5, 0.5) (one valley, 0.04 eV lower), at a point near k = (0.5, 0.14, −0.5) (2 valleys, 0.07 eV lower) and at the zone-boundary point k = (0.5, 0, −0.5) (one valley, 0.29 eV lower). Here k is in the reciprocal axes of the conventional cell. Valleys with a barrier of under 15 meV between them count as one.", "The highest power factor is sought among the dopings of 10¹⁷ to 10²¹ per cm³ that give the coefficient the carriers' own sign, and leave the Fermi level within 0.5 eV of the gap. At 300, 600 and 900 K it is still rising at one of those limits.", "The remaining notes are on the crystal's structure and ground state.", "Another structure of this formula, a measured one (COD 9003753) in space group R-3, lies 68 meV per atom below the crystal."]}, "run_times": {"this_property": ["r²SCAN single point, 2 runs (10 atoms): 8 s (84 k-points) and 14 s (320 k-points) on 4 vCPUs (AMD EPYC).", "r²SCAN single point with band energies, 2 runs (10 atoms, 84 k-points): 8 s (bands at 13 k-points) and 16 s (bands at 153 k-points) on 4 vCPUs (AMD EPYC).", "r²SCAN+SOC single point with band energies, 3 runs (10 atoms, 84 k-points): from 7 s (bands at 47 k-points) to 20 s (bands at 95 k-points) on 16 vCPUs, summing to 37 s.", "BoltzTraP2, band interpolation and Boltzmann transport (10 atoms, 10 bands, 284 irreducible k-points): 11 s on 4 vCPUs (Intel Xeon).", "BoltzTraP2, band interpolation and search for valleys (10 atoms, 10 bands, 284 irreducible k-points): 8 s on 4 vCPUs (Intel Xeon).", "Together these used 14 vCPU-minutes."]}}